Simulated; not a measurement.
{"formula": "Y3AgSnS7", "space_group": "P6_3", "property": "relaxed structure and formation energy", "method": {"name": "r²SCAN", "program": "dft", "known_error": "On compounds other than oxides and halides in our tests, it missed measured formation enthalpies by 0.06 eV per atom and volumes by 1.6% on average. Its competing phases and elements may have used any of our builds. Put on one zero, their energies agreed within 0.13 meV per atom in nine of ten, but about one magnetic run in fifty ended in another state."}, "notes": ["A learned potential took the relaxation's first steps, and DFT finished it. No distortion of lower symmetry was looked for, except any that an order of spins or orbitals brings, so the crystal may be unstable against one.", "The values with spin–orbit coupling rest on a further run, with no atom moved. All the others leave it out.", "The hull is built from a list of measured and predicted phases of these elements, in the same method. Most of those were relaxed by a learned potential and then loosely by DFT, which in a few left the potential's cell as it was.", "In our tests the cohesive energies of 22 transition metals missed by 0.4 eV per atom on average, and a compound carries its elements' errors in proportion.", "A label such as S1 counts that element's sites, in the structure's order.", "The formation energy is relative to fcc Ag, hcp Y (ferromagnetic in r²SCAN, unlike the real metal; the moments lower that metal by about 40 meV per Y atom), grey Sn and orthorhombic S₈.", "Our list of phases has no other structure of this formula, so none was compared.", "r²SCAN puts Cu's and Ag's filled d levels too high, so such a compound's gap is typically 0.6 to 1.1 eV too narrow, and can close."], "structure": {"cell": {"a": 9.785, "c": 6.264}, "sites": [["Ag", "2a", 0, 0, 0], ["Y", "6c", 0.1535, 0.3628, 0.2445], ["Sn", "2b", "1/3", "2/3", 0.806], ["S", "2b", "1/3", "2/3", 0.4247], ["S", "6c", 0.0847, 0.5626, -0.0108], ["S", "6c", 0.1223, 0.2717, 0.661]], "relaxed_in": "r²SCAN", "before_relaxation": {"source": "a guess, made by putting other elements into another crystal's structure, and relaxing or resizing it with learned potentials", "space_group": "P6_3", "cell": {"a": 9.8, "c": 6.235}, "sites": [["Ag", "2a", 0, 0, 0], ["Y", "6c", 0.1538, 0.3627, 0.2627], ["Sn", "2b", "1/3", "2/3", 0.826], ["S", "2b", "1/3", "2/3", 0.4436], ["S", "6c", 0.0849, 0.5625, 0.0095], ["S", "6c", 0.1213, 0.2702, 0.6829]]}}, "values": {"formation_energy_eV_per_atom": -1.607, "energy_above_hull_meV_per_atom": 41, "cohesive_energy_eV_per_atom": 4.87, "band_gap_eV": 1.91, "gap_is_direct": false, "least_direct_gap_eV": 1.94, "density_g_per_cm3": 4.59, "volume_Å3_per_atom": 21.64, "magnetic_order": "none", "formation_energy_with_spin_orbit_eV_per_atom": -1.606, "band_gap_with_spin_orbit_eV": 1.91, "least_direct_gap_with_spin_orbit_eV": 1.94, "dimensions_of_bonding": 3, "is_polar": true, "nearest_neighbours_Å": {"Sn–S": 2.39, "Ag–S": 2.52, "Y–S": 2.72}, "neighbours": {"Ag": "6 S (3 at 2.52 and 3 at 3.13 Å), 2 Ag at 3.13 Å and 6 Y (3 at 3.45 and 3 at 3.48 Å) [AgS₆ octahedron, uneven bonds, angles 79 to 105°]", "Y": "7 S at 2.72 to 3.16 Å and 2 Ag at 3.45 and 3.48 Å [1 more S at 3.74 Å]", "Sn": "4 S (1 at 2.39 and 3 at 2.41 Å) [SnS₄ tetrahedron, angles 99 to 118°]", "S1": "1 Sn at 2.39 Å and 3 Y at 2.82 Å", "S2": "1 Sn at 2.41 Å and 3 Y (1 at 2.86, 1 at 2.89 and 1 at 3.16 Å)", "S3": "2 Ag at 2.52 and 3.13 Å and 3 Y (1 at 2.72, 1 at 2.76 and 1 at 2.90 Å)"}, "shortest_distances_of_other_pairs_Å": {"Y–Sn": 3.77}, "lowest_mixture_of_other_formulas": [{"formula": "Y2S3", "space_group": "Ia-3", "share_of_atoms": 0.417, "formation_energy_eV_per_atom": -2.408, "structure_is_by_analogy": true}, {"formula": "YAgS2", "space_group": "Pnma", "share_of_atoms": 0.333, "formation_energy_eV_per_atom": -1.566, "structure_is_by_analogy": true}, {"formula": "SnS2", "space_group": "P-3m1", "share_of_atoms": 0.25, "formation_energy_eV_per_atom": -0.492, "structure_is_from": "the Materials Project"}], "energy_above_that_mixture_meV_per_atom": 41}, "notes_on_the_results": {"notes": ["Through its 6 S, Ag shares faces with 2 Ag and 3 Y, edges with 3 Y, and corners with 3 Y. Through its 7 S, Y shares a face with 1 Ag, edges with 1 Ag, 4 Y and 1 Sn, and corners with 1 Ag, 6 Y and 2 Sn. Through its 4 S, Sn shares edges with 3 Y, and corners with 6 Y.", "The Y₂S₃ in the mixture lies 9 meV per atom below a measured form, which is in space group P2_1/m (COD 4030479).", "No moments survive from a start with parallel spins.", "The band gap is indirect, from M to a point near k = (0, 0, 0.36). The least direct gap lies at a point near k = (0, 0, 0.36). Here k is in the reciprocal axes of the conventional cell."]}, "run_times": {"relaxation_and_ground_state": ["The learned potential PET-MAD, first guess at the structure, which DFT may not use (24 atoms): 14 s on 4 vCPUs (AMD EPYC).", "r²SCAN single point, 2 runs (24 atoms): 14 s (16 k-points) and 39 s (36 k-points, spin-polarised) on 4 vCPUs (AMD EPYC).", "r²SCAN single point (24 atoms, 96 k-points): 12 s on 16 vCPUs (AMD EPYC).", "r²SCAN relaxation (24 atoms, 36 k-points, 7 steps): 22 s on 16 vCPUs (AMD EPYC).", "r²SCAN single point with band energies, 2 runs (24 atoms, 36 k-points): 24 s (bands at 53 k-points) and 28 s (bands at 38 k-points) on 16 vCPUs (AMD EPYC).", "r²SCAN+SOC single point with band energies (24 atoms, 16 k-points, bands at 11 k-points): 28 s on 16 vCPUs (AMD EPYC).", "Together these used 35 vCPU-minutes."]}}